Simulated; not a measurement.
{"material": "ZrSi₂ on Cd₂SeTe(001)", "family": "semiconductors under one contact", "design": {"semiconductor": "Cd2SeTe", "face": "(001)", "contact": "ZrSi2"}, "name": "ZrSi₂ on Cd₂SeTe(001)", "semiconductor": "Cd2SeTe", "semiconductor_face": "(001)", "contact": "ZrSi2", "contact_structure": "C49", "contact_space_group": "Cmcm", "spin": "none, so any magnetic order is left out", "terminating_element": null, "segregated_element": null, "method": "Periodic cells of alternating semiconductor and contact, each with two interfaces and its own orientation of the contact, which takes the strain. The learned potential PET-MAD chose each cell's endings and arrangement. Our DFT code then relaxed all but the semiconductor's middle in r²SCAN (PAW, 480 eV). A barrier joins r²SCAN's Fermi level to the bulk's HSE06 band edges through the electrostatic potential in that middle, with spin–orbit coupling in the valence edge. It and the interface energy are means of the cell's two interfaces. The interface energy is against the bulk semiconductor and the strained contact, whose strain energy is the learned potential's, at the chemical potentials given, which are in the middle of any range that is left free, and against the pure element for any added atoms. That with no reservoir has each cell at the potentials that favour it least, of those that the two crystals allow with the difference between the two mixed elements held as given. A relaxation has settled once its forces are under 0.12 eV/Å and the next step promises under 0.03 eV, or once they are under 0.35 eV/Å and two steps have gained under 0.03 eV.", "check_against_measurements": {"summary": "The calculated electron barriers were compared with 84 published values, for cleanly laid metals and a few silicides on 16 semiconductors, and their difference between two semiconductors under one contact was 0.42 eV off (root mean square), or 0.38 eV without two partly finished cases. Diamond, SiC, GaN and ZnO were then set aside, as their barriers had been 0.6 to 1.2 eV off in separate checks of changing the contact, and on the other eleven it was 0.30 eV off, against 0.58 eV for predicting none, with barriers that were 0.16 eV too low on average, and nearly 0.4 eV on ZnS, ZnTe and CdTe. The difference between two contacts on one III–V crystal was worse than predicting none, and so was that between two nitrides or other such compounds on Si or Ge. On Ge, counting a later comparison, six of the seven contacts that were calculated under 0.35 eV measure 0.49 to 0.60. The ordered alloys, InAs, GaSb, AlSb, AlP, BP, BAs, BeTe, CdSe, the polar faces of CdS, compound contacts on any of these but Si and Ge, hole barriers, interface energies and the effect of changing the face are unchecked.", "properties": {"electron barrier": {"bar": "missed, with an error in a change of 0.42 eV, against a bar of 0.40 and 1.50 for predicting no change, once two partly finished cases are counted", "least_change_taken_as_resolved": "0.45 eV"}}, "failed": {"a barrier's change between two contacts on one III–V crystal": "an error in a change of 0.22 eV, against a bar of 0.40 and 0.17 for predicting no change", "a barrier's change between two nitrides or other such compounds on Si or Ge": "an error in a change of 0.36 eV, against a bar of 0.40 and 0.26 for predicting no change"}}, "notes": ["every interface is clean and at 0 K; the search lets the outer 3 to 4 Å of each crystal mix, which for a reactive metal can take up most or all of the contact, as that may be only 11 Å thick", "the search is short and can miss the lowest arrangement, and the barriers have no image lowering or band bending", "the k-mesh is shifted to leave out the zone's centre, so states at a band's very edge aren't sampled; a negative barrier means that the Fermi level lies in the band, and its size is rough", "VASP supplied the band edges' small steps from the k-mesh to the true extrema, and the spin–orbit shift", "the two mixed elements' chemical potentials differ as the energies of formation of CdSe and CdTe do, or as nearly as the contact allows", "Cd₂SeTe is an ordered crystal, which stands for the alloy with equal parts", "a parent compound's calculated gap is 0.2 to 0.4 eV too narrow, so this crystal's is probably narrower than the real alloy's"], "caution": "Some of these results are doubtful; see the notes after them.", "electron_barrier_eV": 0.13, "hole_barrier_eV": 0.96, "hse06_band_gap_eV": 1.1, "interface_energy_J_per_m2": -0.13, "interface_energy_with_no_reservoir_J_per_m2": 0.85, "values_are": "means over the cells", "cells_without_a_result": 0, "barrier_standard_error_eV": 0.14, "barrier_standard_error_is": "from the 0.14 eV by which such a contact's cells usually scatter", "chemical_potentials_against_the_elements_eV": {"Cd": -0.55, "Se": -0.95, "Te": -0.55, "Zr": -0.99, "Si": -0.5}, "cells": [{"contact_face": "(010)", "contact_strains_percent": [-3.0, -3.5], "area_angstrom2": 101.3, "formula": "Cd45Se26Si48Te27Zr32", "electron_barrier_eV": 0.13, "hole_barrier_eV": 0.96, "interface_energy_J_per_m2": -0.13, "k_mesh": [4, 4, 1], "largest_force_eV_per_angstrom": 0.076, "relaxation_settled": true, "thickest_mixed_layer_angstrom": 0.0, "contact_atoms": 80, "contact_atoms_over_3.6_angstrom_from_the_semiconductors": 64, "structure_from_the_learned_potential": {"lattice_angstrom": [[-9.0, 4.501, 0.0], [-4.5, -9.002, 0.0], [-0.636, 5.66, 44.023]], "species": ["Si", "Si", "Si", "Si", "Si", "Si", "Si", "Si", "Si", "Si", "Si", "Si", "Si", "Si", "Si", "Si", "Zr", "Zr", "Zr", "Zr", "Zr", "Zr", "Zr", "Zr", "Se", "Se", "Se", "Se", "Se", "Te", "Te", "Cd", "Cd", "Cd", "Cd", "Cd", "Te", "Te", "Te", "Te", "Te", "Cd", "Cd", "Cd", "Cd", "Cd", "Se", "Se", "Se", "Se", "Se", "Cd", "Cd", "Cd", "Cd", "Cd", "Te", "Te", "Te", "Te", "Te", "Cd", "Cd", "Cd", "Cd", "Cd", "Se", "Se", "Se", "Se", "Se", "Cd", "Cd", "Cd", "Cd", "Cd", "Te", "Te", "Te", "Te", "Te", "Cd", "Cd", "Cd", "Cd", "Cd", "Se", "Se", "Se", "Se", "Se", "Cd", "Cd", "Cd", "Cd", "Cd", "Te", "Te", "Te", "Te", "Te", "Cd", "Cd", "Cd", "Cd", "Cd", "Se", "Se", "Se", "Se", "Se", "Cd", "Cd", "Cd", "Cd", "Cd", "Te", "Te", "Te", "Te", "Te", "Se", "Zr", "Zr", "Zr", "Zr", "Zr", "Zr", "Zr", "Zr", "Si", "Si", "Si", "Si", "Si", "Si", "Si", "Si", "Si", "Si", "Si", "Si", "Si", "Si", "Si", "Si", "Zr", "Zr", "Zr", "Zr", "Zr", "Zr", "Zr", "Zr", "Si", "Si", "Si", "Si", "Si", "Si", "Si", "Si", "Si", "Si", "Si", "Si", "Si", "Si", "Si", "Si", "Zr", "Zr", "Zr", "Zr", "Zr", "Zr", "Zr", "Zr"], "cartesian_positions_angstrom": [[-1.06, 0.404, -18.182], [-11.197, -2.948, -18.173], [-2.195, -1.835, -18.174], [-7.807, 3.796, -18.171], [-4.451, -6.332, -18.17], [-8.944, 1.544, -18.166], [-3.298, 1.544, -18.168], [-10.086, -0.701, -18.163], [-4.437, -0.708, -18.159], [-5.552, 2.676, -18.158], [-3.334, -4.081, -18.16], [-8.933, -4.069, -18.151], [-6.689, 0.424, -18.144], [-7.826, -1.82, -18.141], [-5.577, -2.954, -18.132], [-6.687, -5.201, -18.121], [-6.088, -6.959, -16.062], [-3.855, -2.396, -16.056], [-4.956, 0.99, -16.042], [-11.806, -1.268, -16.038], [-9.506, 3.231, -16.039], [-10.623, -4.612, -16.032], [-8.424, -0.132, -16.019], [-7.258, -3.491, -15.996], [-7.235, 2.124, -14.858], [-9.588, -2.355, -14.836], [-12.855, -3.531, -14.828], [-10.684, 0.974, -14.798], [-2.704, -0.193, -14.79], [-8.312, -5.772, -14.544], [-6.116, -1.204, -14.543], [-5.063, -4.755, -14.054], [-2.374, -1.9, -12.573], [-6.816, -3.252, -12.45], [-11.222, -2.301, -12.413], [-6.684, 2.154, -12.186], [-4.727, -6.627, -11.265], [-8.736, -6.805, -11.023], [-4.553, -2.239, -10.909], [-9.118, 2.339, -10.927], [-8.935, -2.333, -10.855], [-4.522, -8.761, -9.347], [-4.454, -4.588, -9.311], [-4.508, 0.072, -9.231], [-9.034, -4.678, -9.202], [-9.011, 0.021, -9.238], [-11.311, -4.492, -7.833], [-11.253, -0.013, -7.811], [-6.725, -4.509, -7.824], [-6.768, 0.009, -7.808], [-2.227, 0.014, -7.817], [-6.75, 2.25, -6.324], [-11.251, -2.25, -6.324], [-6.75, -6.751, -6.324], [-6.75, -2.25, -6.324], [-2.25, -2.25, -6.324], [-4.5, 2.25, -4.631], [-9.0, -2.25, -4.631], [-4.5, -6.751, -4.631], [-4.5, -2.25, -4.631], [-9.0, 2.25, -4.631], [-9.0, -4.501, -2.94], [-9.0, 0.0, -2.94], [-4.5, -4.501, -2.94], [-4.5, 0.0, -2.94], [0.0, 0.0, -2.94], [-11.251, -4.501, -1.47], [-11.251, 0.0, -1.47], [-6.75, -4.501, -1.47], [-6.75, 0.0, -1.47], [-2.25, 0.0, -1.47], [-6.75, 2.25, 0.0], [-11.251, -2.25, 0.0], [-6.75, -6.751, 0.0], [-6.75, -2.25, 0.0], [-2.25, -2.25, 0.0], [-4.5, 2.25, 1.693], [-9.0, -2.25, 1.693], [-4.5, -6.751, 1.693], [-4.5, -2.25, 1.693], [-9.0, 2.25, 1.693], [-9.0, -4.501, 3.384], [-9.0, 0.0, 3.384], [-4.5, -4.501, 3.384], [-4.5, 0.0, 3.384], [0.0, 0.0, 3.384], [-11.251, -4.501, 4.854], [-11.251, 0.0, 4.854], [-6.75, -4.501, 4.854], [-6.75, 0.0, 4.854], [-2.25, 0.0, 4.854], [-6.75, 2.25, 6.324], [-11.251, -2.25, 6.324], [-6.75, -6.751, 6.324], [-6.75, -2.25, 6.324], [-2.25, -2.25, 6.324], [-4.514, 2.257, 7.978], [-8.986, -2.214, 8.036], [-4.484, -6.745, 7.974], [-4.501, -2.22, 8.117], [-9.015, 2.245, 8.029], [-4.586, -4.563, 9.707], [-8.964, 0.024, 9.74], [-4.387, 0.113, 9.755], [-9.017, -4.497, 9.671], [-13.448, -4.46, 9.683], [-11.233, -4.796, 11.071], [-6.801, -4.827, 11.156], [-2.159, 0.316, 11.19], [-11.212, -0.126, 11.309], [-6.781, 0.117, 11.375], [-6.736, -2.39, 11.639], [-2.227, -2.118, 11.713], [-11.454, -3.016, 12.856], [-7.553, 0.379, 14.035], [-10.513, -0.594, 14.095], [-4.054, 1.56, 14.514], [-5.05, -6.265, 14.519], [-8.404, 3.715, 14.539], [-6.264, -2.796, 14.608], [-2.801, -1.935, 14.628], [-9.556, -4.01, 14.949], [-1.685, 0.431, 16.042], [-11.787, -2.9, 16.06], [-7.367, -5.15, 16.084], [-6.179, 2.736, 16.124], [-5.098, -0.632, 16.126], [-9.516, 1.501, 16.135], [-3.987, -4.078, 16.13], [-8.51, -1.761, 16.142], [-4.514, -7.994, 18.186], [-6.764, -6.869, 18.188], [-1.131, -1.251, 18.192], [-3.38, -0.117, 18.2], [-2.269, -3.495, 18.206], [-3.395, -5.743, 18.207], [-4.522, -2.357, 18.207], [-6.772, -1.225, 18.218], [-5.66, -4.611, 18.216], [-7.878, 2.141, 18.224], [-5.636, 1.026, 18.224], [-11.267, -4.599, 18.227], [-7.897, -3.468, 18.231], [-10.157, -2.353, 18.237], [-9.012, -5.727, 18.238], [-9.017, -0.11, 18.255], [-7.32, 0.458, 20.424], [-2.827, -1.797, 20.404], [-10.712, -0.674, 20.42], [-9.579, -4.045, 20.425], [-6.206, -2.923, 20.415], [-5.086, -6.307, 20.402], [-8.455, 3.835, 20.407], [-3.945, 1.578, 20.411], [-8.455, -1.791, 21.264], [-3.958, -4.05, 21.254], [-11.834, -2.921, 21.271], [-6.203, 2.708, 21.266], [-7.33, -5.175, 21.268], [-1.704, 0.45, 21.271], [-9.577, 1.582, 21.253], [-5.076, -0.672, 21.263], [-6.766, -1.23, 22.814], [-2.264, -3.481, 22.798], [-10.14, -2.353, 22.813], [-9.02, -5.732, 22.817], [-5.638, -4.612, 22.806], [-4.518, -7.981, 22.814], [-7.895, 2.152, 22.809], [-3.396, -0.105, 22.814], [-7.889, -3.484, 23.67], [-3.386, -5.732, 23.683], [-11.27, -4.602, 23.687], [-5.65, 1.022, 23.685], [-6.767, -6.859, 23.674], [-1.142, -1.23, 23.682], [-9.014, -0.099, 23.682], [-4.512, -2.362, 23.667]]}, "structure_relaxed_in_r2scan": {"lattice_angstrom": [[-9.0, 4.501, 0.0], [-4.5, -9.002, 0.0], [-0.69, 5.685, 44.044]], "species": ["Si", "Si", "Si", "Si", "Si", "Si", "Si", "Si", "Si", "Si", "Si", "Si", "Si", "Si", "Si", "Si", "Zr", "Zr", "Zr", "Zr", "Zr", "Zr", "Zr", "Zr", "Se", "Se", "Se", "Se", "Se", "Te", "Te", "Cd", "Cd", "Cd", "Cd", "Cd", "Te", "Te", "Te", "Te", "Te", "Cd", "Cd", "Cd", "Cd", "Cd", "Se", "Se", "Se", "Se", "Se", "Cd", "Cd", "Cd", "Cd", "Cd", "Te", "Te", "Te", "Te", "Te", "Cd", "Cd", "Cd", "Cd", "Cd", "Se", "Se", "Se", "Se", "Se", "Cd", "Cd", "Cd", "Cd", "Cd", "Te", "Te", "Te", "Te", "Te", "Cd", "Cd", "Cd", "Cd", "Cd", "Se", "Se", "Se", "Se", "Se", "Cd", "Cd", "Cd", "Cd", "Cd", "Te", "Te", "Te", "Te", "Te", "Cd", "Cd", "Cd", "Cd", "Cd", "Se", "Se", "Se", "Se", "Se", "Cd", "Cd", "Cd", "Cd", "Cd", "Te", "Te", "Te", "Te", "Te", "Se", "Zr", "Zr", "Zr", "Zr", "Zr", "Zr", "Zr", "Zr", "Si", "Si", "Si", "Si", "Si", "Si", "Si", "Si", "Si", "Si", "Si", "Si", "Si", "Si", "Si", "Si", "Zr", "Zr", "Zr", "Zr", "Zr", "Zr", "Zr", "Zr", "Si", "Si", "Si", "Si", "Si", "Si", "Si", "Si", "Si", "Si", "Si", "Si", "Si", "Si", "Si", "Si", "Zr", "Zr", "Zr", "Zr", "Zr", "Zr", "Zr", "Zr"], "cartesian_positions_angstrom": [[-1.004, 0.38, -18.192], [-11.142, -2.983, -18.163], [-2.134, -1.869, -18.187], [-7.754, 3.764, -18.17], [-4.388, -6.364, -18.158], [-8.887, 1.508, -18.164], [-3.25, 1.508, -18.169], [-10.024, -0.73, -18.156], [-4.381, -0.73, -18.166], [-5.509, 2.648, -18.152], [-3.265, -4.117, -18.143], [-8.868, -4.109, -18.148], [-6.64, 0.391, -18.144], [-7.753, -1.86, -18.144], [-5.507, -2.993, -18.13], [-6.622, -5.237, -18.117], [-6.042, -7.022, -16.068], [-3.776, -2.398, -16.063], [-4.911, 0.953, -16.049], [-11.732, -1.308, -15.974], [-9.453, 3.2, -16.045], [-10.579, -4.628, -16.008], [-8.369, -0.169, -16.003], [-7.173, -3.53, -15.972], [-7.192, 2.102, -14.811], [-9.468, -2.409, -14.847], [-12.835, -3.57, -14.803], [-10.616, 0.969, -14.77], [-2.642, -0.228, -14.762], [-8.253, -5.821, -14.568], [-6.031, -1.243, -14.54], [-4.961, -4.796, -13.933], [-2.41, -1.943, -12.537], [-6.91, -3.336, -12.448], [-11.533, -1.701, -12.697], [-6.724, 2.188, -12.135], [-4.838, -6.69, -11.073], [-8.762, -6.778, -11.004], [-4.618, -2.225, -10.872], [-9.157, 2.315, -10.874], [-9.174, -2.29, -11.03], [-4.52, -8.801, -9.262], [-4.493, -4.582, -9.274], [-4.522, 0.094, -9.209], [-9.069, -4.56, -9.273], [-9.029, -0.085, -9.266], [-11.296, -4.498, -7.79], [-11.264, -0.012, -7.785], [-6.784, -4.488, -7.803], [-6.797, 0.005, -7.794], [-2.258, 0.005, -7.766], [-6.75, 2.25, -6.324], [-11.251, -2.25, -6.324], [-6.75, -6.751, -6.324], [-6.75, -2.25, -6.324], [-2.25, -2.25, -6.324], [-4.5, 2.25, -4.631], [-9.0, -2.25, -4.631], [-4.5, -6.751, -4.631], [-4.5, -2.25, -4.631], [-9.0, 2.25, -4.631], [-9.0, -4.501, -2.94], [-9.0, 0.0, -2.94], [-4.5, -4.501, -2.94], [-4.5, 0.0, -2.94], [0.0, 0.0, -2.94], [-11.251, -4.501, -1.47], [-11.251, 0.0, -1.47], [-6.75, -4.501, -1.47], [-6.75, 0.0, -1.47], [-2.25, 0.0, -1.47], [-6.75, 2.25, 0.0], [-11.251, -2.25, 0.0], [-6.75, -6.751, 0.0], [-6.75, -2.25, 0.0], [-2.25, -2.25, 0.0], [-4.5, 2.25, 1.693], [-9.0, -2.25, 1.693], [-4.5, -6.751, 1.693], [-4.5, -2.25, 1.693], [-9.0, 2.25, 1.693], [-9.0, -4.501, 3.384], [-9.0, 0.0, 3.384], [-4.5, -4.501, 3.384], [-4.5, 0.0, 3.384], [0.0, 0.0, 3.384], [-11.251, -4.501, 4.854], [-11.251, 0.0, 4.854], [-6.75, -4.501, 4.854], [-6.75, 0.0, 4.854], [-2.25, 0.0, 4.854], [-6.75, 2.25, 6.324], [-11.251, -2.25, 6.324], [-6.75, -6.751, 6.324], [-6.75, -2.25, 6.324], [-2.25, -2.25, 6.324], [-4.511, 2.258, 7.957], [-8.991, -2.204, 8.031], [-4.482, -6.721, 7.966], [-4.504, -2.195, 8.098], [-9.013, 2.258, 8.013], [-4.582, -4.531, 9.703], [-8.985, 0.043, 9.745], [-4.398, 0.132, 9.762], [-9.036, -4.499, 9.664], [-13.443, -4.441, 9.68], [-11.24, -4.883, 11.041], [-6.808, -4.816, 11.13], [-2.16, 0.382, 11.17], [-11.243, -0.05, 11.271], [-6.777, 0.126, 11.367], [-6.761, -2.383, 11.639], [-2.236, -2.054, 11.68], [-11.376, -3.057, 12.832], [-7.571, 0.374, 14.059], [-10.538, -0.66, 14.09], [-4.044, 1.55, 14.512], [-5.042, -6.258, 14.565], [-8.381, 3.668, 14.53], [-6.278, -2.778, 14.591], [-2.784, -1.951, 14.607], [-9.526, -4.029, 14.991], [-1.67, 0.403, 16.047], [-11.78, -2.921, 16.048], [-7.354, -5.15, 16.102], [-6.159, 2.722, 16.134], [-5.061, -0.654, 16.136], [-9.539, 1.472, 16.14], [-3.993, -4.05, 16.149], [-8.489, -1.745, 16.16], [-4.507, -7.999, 18.205], [-6.751, -6.879, 18.203], [-1.125, -1.254, 18.221], [-3.358, -0.121, 18.225], [-2.266, -3.504, 18.236], [-3.39, -5.749, 18.218], [-4.517, -2.36, 18.239], [-6.761, -1.224, 18.247], [-5.651, -4.613, 18.244], [-7.871, 2.124, 18.247], [-5.632, 1.012, 18.24], [-11.255, -4.609, 18.243], [-7.888, -3.477, 18.261], [-10.152, -2.362, 18.258], [-8.996, -5.731, 18.261], [-9.008, -0.114, 18.267], [-7.317, 0.45, 20.458], [-2.816, -1.803, 20.431], [-10.704, -0.681, 20.447], [-9.572, -4.049, 20.449], [-6.205, -2.926, 20.444], [-5.071, -6.313, 20.418], [-8.444, 3.821, 20.422], [-3.938, 1.57, 20.426], [-8.449, -1.795, 21.302], [-3.949, -4.056, 21.286], [-11.823, -2.929, 21.304], [-6.195, 2.698, 21.297], [-7.32, -5.186, 21.293], [-1.692, 0.444, 21.29], [-9.57, 1.574, 21.294], [-5.07, -0.678, 21.292], [-6.757, -1.235, 22.834], [-2.258, -3.492, 22.821], [-10.135, -2.362, 22.835], [-9.011, -5.745, 22.831], [-5.631, -4.623, 22.82], [-4.51, -7.994, 22.827], [-7.884, 2.138, 22.828], [-3.384, -0.116, 22.819], [-7.882, -3.494, 23.675], [-3.38, -5.741, 23.693], [-11.264, -4.616, 23.697], [-5.637, 1.009, 23.699], [-6.76, -6.875, 23.679], [-1.135, -1.24, 23.707], [-9.007, -0.106, 23.699], [-4.503, -2.366, 23.678]]}}], "notes_on_the_results": {"notes": ["in cell 1 the two interfaces together are rich in the semiconductor's anions, as the search could choose among a face's endings and add atoms; a real contact with fewer to draw on could have another barrier", "at electron barriers under 0.14 eV the Fermi level is inside r²SCAN's own conduction band, whose electrons may hold the barrier up", "a negative interface energy may mean that the two crystals gain by reacting, or may come from where a free chemical potential was put in its range. The barrier is that of the arrangements found, and another search could give a different one", "the search could add or remove atoms at the chemical potentials given, as if from a reservoir, and the interface energy includes what that gained; had the two crystals been their only source, with pure elements left over or the alloy's proportions shifted, the same cells would give 0.85 J/m², or less if those elements reacted in turn", "along (001) this ordered alloy is a stack of pure planes, and the search tried only three of each face's four endings, so which parent compound's layer meets the contact, and a surplus of up to a plane, may come from that limit or from only a slight preference"]}, "run_times": ["structure search with the learned potential PET-MAD (178 atoms): 1,138 s on 16 vCPUs (AMD EPYC).", "r²SCAN relaxation in our DFT code (178 atoms): 762 s on 16 vCPUs (Intel Xeon).", "r²SCAN single point in our DFT code (178 atoms): 3,021 s on 60 vCPUs (Intel Xeon)."]}